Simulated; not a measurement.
{"formula": "BiOs2O6", "space_group": "C2/c", "property": "plasma frequency and Fermi velocity", "method": {"name": "r²SCAN", "program": "The DFT code and BoltzTraP2 26.3.1", "known_error": "In our tests on 28 metals, its plasma frequencies missed the measured ones by 13% in the median and were mostly too high, most of all in the magnets Fe and FeSn, at 1.7 and 2.6 times the measured."}, "notes": ["BoltzTraP2 interpolated the bands from 1442 irreducible k-points. The sums over the Fermi surface are at 300 K, without spin–orbit coupling. The plasma frequency is Drude's, unscreened. All electrons are taken to have one mean free path λ, which isn't calculated. Correlations that make electrons heavier are left out.", "These are the figures of the magnetic order that is given, and can change much with that order.", "The remaining notes are on the crystal's structure and ground state.", "Without a U, r²SCAN can turn an insulating oxide or halide with moments into a metal.", "The magnetic orders were compared without spin–orbit coupling, which is strong on Os, and can change which is lowest.", "r²SCAN can give a metal moments that are too large, or that the real one lacks, and can choose the wrong order."], "caution": "The crystal's structure or ground state is in some doubt; see the notes after the results.", "structure": {"cell": {"a": 16.061, "b": 4.876, "c": 5.489, "beta": 92.35}, "sites": [["Bi", "4e", 0, 0.2342, 0.25], ["Os", "8f", 0.1796, 0.2648, 0.8844], ["O", "8f", 0.0697, 0.0987, 0.9144], ["O", "8f", 0.1351, 0.4657, 0.6058], ["O", "8f", 0.2159, 0.0273, 0.168]], "relaxed_in": "r²SCAN", "starting_structure": "a calculated one from the Open Quantum Materials Database"}, "values": {"plasma_frequency_eV": 1.3, "rms_fermi_velocity_1e5_m_per_s": 1.6, "resistivity_times_mean_free_path_1e-16_ohm_m2": 49.8, "lowest_plasma_frequency_eV": 1.01, "highest_plasma_frequency_eV": 1.57, "resistivity_times_mean_free_path_along_best_axis_1e-16_ohm_m2": 36.0, "resistivity_times_mean_free_path_along_worst_axis_1e-16_ohm_m2": 70.9}, "ground_state": {"method": "r²SCAN", "program": "dft", "energy_above_hull_meV_per_atom": 0, "magnetic_order": "antiferromagnetic", "kind_of_order_is_decided_in_this_method": false}, "notes_on_the_results": {"notes": ["The plasma frequency is 1.57 eV at 28° from c, 1.26 along b and 1.01 at 12° from [101], with a root mean square of 1.30. On their own k-mesh, these sums have 0.30 states per eV and atom at the Fermi level.", "The resistivity times λ is 36.0 × 10⁻¹⁶ Ω m² at 31° from c, 54.3 along b and 70.9 at 15° from [101], with a harmonic mean of 49.8.", "The remaining notes are on the crystal's structure and ground state.", "The magnetic order is undecided, since the lowest states are too close to rank with confidence.", "Spin–orbit coupling takes the ground state's density of states at the Fermi level from 0.31 to 0.43 per eV per atom.", "Spin–orbit coupling takes the ground state's largest spin moment from 0.32 to 0.04 μB."]}, "run_times": {"this_property": ["r²SCAN single point with band energies, 7 runs (18 atoms, 400 k-points, spin-polarised): from 54 s (bands at 481 k-points) to 90 s (bands at 320 k-points) on 16 vCPUs, summing to 8.6 min.", "BoltzTraP2, band interpolation and Boltzmann transport, 3 runs (18 atoms, 12 bands): from 4 s (488 irreducible k-points) to 11 s (1,442 irreducible k-points) on 4 vCPUs (Intel Xeon), summing to 20 s.", "Together these used 2.3 vCPU-hours."]}}